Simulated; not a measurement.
{"material": "amorphous Ge₃₅Se₃₈Te₂₇", "nominal_atomic_percent": {"Ge": 35.0, "Se": 38.0, "Te": 27.0}, "how_its_cells_were_made": "A learned potential (a NEP) cooled 6 melts of about 100 atoms (starting temperature 1200 K) at 0.7 K/ps, under 0.3 GPa, and another, PET-MAD, annealed them. VASP, in r²SCAN+rVV10 without spin, then relaxed each glass's atoms and volume at 0 K. The melts were cooled under a load, which was chosen to bring six trial glasses near their measured densities. So fast a quench leaves more disorder than a real glass has, and the composition may really crystallise or unmix.", "cells": 6, "density": {"method": "The volume that VASP's r²SCAN+rVV10 gave after the learned potential's quench.", "known_error": "It was about 4% under the measured density in 32 chalcogenide glasses and films.", "g_per_cm3": 4.72}, "thermal_conductivity": {"method": "Calculated by the harmonic theory of Allen and Feldman, in r²SCAN+rVV10 without spin, by our plane-wave PAW DFT code. That relaxed each cell's atoms again at its volume, to 0.003 eV/Å, and found its force constants by perturbation theory, at 300 eV and Γ. They were interpolated to 4×4×4 wavevectors, with the long-ranged forces of the Born charges. A mode's diffusivity sums its couplings to the others by the heat flux, and we gave that sum's delta function a Gaussian's standard deviation of 0.35 to 0.37 meV, which is four spacings of the lower half of the modes. The modes have Bose–Einstein statistics, and the structure is frozen at every temperature. Anharmonicity, the long free paths of sound waves, any electrons' heat and a film's interfaces are left out.", "known_error": "It usually reads low, and it failed its check on changes. For about 35 chalcogenide glasses and films at room temperature, it gave a median of about 0.75 of the measured value, and 0.6 to 1.15 for eight in ten. Most bulk selenides read about 0.7, as did Ge₂Sb₂Te₅, the best-measured film, while one laboratory's films and two Te-rich glasses mostly read high. It followed the changes among bulk Ge–Ga–Se glasses, but among like tellurides it did worse than assuming none. Other temperatures are unchecked, and many such glasses soften or crystallise below 600 K.", "numerical_tests": "In tests on about ten chalcogenide cells, another k-point moved the value at 300 K by up to 4%, and the recommended 500 eV by about 1% at most. Leaving out the Born charges' forces lowered it by 2 to 6%. VASP's force constants, with our own sum, gave 7% more in one cell. Twice the atoms moved GeSe₂'s by −1 ± 3%.", "at_300_k_w_per_m_k": 0.139, "its_standard_error_over_the_cells": 0.003, "by_cell_at_300_k_w_per_m_k": {"1": 0.124, "2": 0.138, "3": 0.146, "4": 0.146, "5": 0.135, "6": 0.144}, "thermal_diffusivity_at_300_k_mm2_per_s": 0.111, "by_temperature_w_per_m_k": {"100 K": 0.126, "150 K": 0.133, "200 K": 0.136, "250 K": 0.138, "300 K": 0.139, "400 K": 0.14, "500 K": 0.14, "600 K": 0.14}}, "minimum_thermal_conductivity": {"method": "Cahill and Pohl's formula, for comparison, with the speeds of sound from Voigt's averages of VASP's r²SCAN+rVV10 elastic constants. For those a learned potential proposed how the ions follow a strain.", "known_error": "It reads high. For about 35 chalcogenides, the value at 300 K was a median 1.3 times the measured one, and 1.1 to 2.1 for eight in ten. Such cells' Young's moduli average about 14% under the measured ones, so the speeds are probably a little low.", "longitudinal_and_transverse_speeds_km_per_s": [2.28, 1.26], "at_300_k_w_per_m_k": 0.26, "at_high_temperature_w_per_m_k": 0.27}, "thermodynamics": {"method": "Our harmonic sums over the same r²SCAN+rVV10 modes of our DFT code, at constant volume.", "known_error": "They weren't checked against measurements. They leave out anharmonicity, expansion, the glass transition and the configurational entropy.", "heat_capacity_j_per_g_k": {"100 K": 0.2, "150 K": 0.235, "200 K": 0.251, "250 K": 0.26, "300 K": 0.265, "400 K": 0.27, "500 K": 0.273, "600 K": 0.274}, "vibrational_entropy_at_300_k_j_per_k_and_mole_of_atoms": 42.7, "zero_point_energy_mev_per_atom": 25.0}, "vibrations": {"method": "Our sums over the same harmonic r²SCAN+rVV10 modes and Allen–Feldman diffusivities of our DFT code, with the cells pooled. A participation ratio is 1 where all atoms share a mode's energy equally.", "known_error": "They weren't checked against measurements. In four cells of various glasses, VASP's wavenumbers agreed within about 5 cm⁻¹ (root mean square). So small a cell describes the lowest band poorly, and overstates a localised mode's participation ratio.", "columns": ["per cent of the modes", "their mean diffusivity in mm²/s", "per cent of the conductivity at 300 K", "their mean participation ratio at Γ", "per cent of the infrared intensity at Γ, by the Born charges of every cell"], "by_wavenumber_per_cm": {"0 to 20": [2.6, 0.467, 11.6, 0.36, 0.2], "20 to 40": [8.9, 0.281, 23.5, 0.43, 1.1], "40 to 60": [11.7, 0.198, 21.9, 0.44, 2.5], "60 to 80": [12.6, 0.15, 17.7, 0.46, 3.7], "80 to 100": [10.8, 0.108, 10.9, 0.42, 4.3], "100 to 120": [6.6, 0.07, 4.3, 0.33, 4.5], "120 to 140": [5.0, 0.038, 1.7, 0.2, 6.1], "140 to 160": [5.1, 0.029, 1.3, 0.16, 7.5], "160 to 180": [5.4, 0.023, 1.1, 0.14, 6.3], "180 to 200": [4.5, 0.018, 0.7, 0.11, 6.0], "200 to 220": [5.1, 0.021, 0.9, 0.11, 10.3], "220 to 240": [5.5, 0.025, 1.2, 0.12, 14.8], "240 to 260": [4.9, 0.031, 1.3, 0.12, 12.9], "260 to 280": [5.0, 0.028, 1.2, 0.13, 9.3], "280 to 300": [4.4, 0.018, 0.6, 0.1, 7.6], "300 to 320": [1.8, 0.008, 0.1, 0.06, 2.9], "320 to 340": [0.1, 0.0, 0.0, 0.03, 0.1]}}, "dielectric_response": {"method": "Perturbation theory in r²SCAN+rVV10 by our DFT code, on one shifted k-point, with the ions' part from the harmonic modes at Γ. One soft mode can dominate that part in a cell, so these are medians over every cell.", "known_error": "These weren't checked against measurements, and defect levels in a quenched cell's gap can inflate them. In 99 chalcogenide cells the electronic constant was a median 6% above that of a method in VASP, and the static one 9%. In every cell, the program warned that the k-points may be too few for this response.", "electronic_dielectric_constant": 9.99, "static_dielectric_constant": 16.4, "mean_born_charges_e": {"Ge": 2.27, "Se": -1.56, "Te": -0.7}}, "run_times": ["r²SCAN+rVV10 relaxation, perturbation theory with a field and Allen–Feldman sums in our DFT code, 6 runs (100 atoms): 778 to 1,359 s each on 16 vCPUs (AMD EPYC)."]}